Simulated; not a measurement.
{"material": "amorphous La₇₂Si₂₈ oxide", "family": "amorphous high-κ oxides", "design": {"base": "La", "second": "Si", "second_percent": 28, "third": null, "third_percent": 0, "fourth": null, "fourth_percent": 0, "nitrogen": 0}, "nominal_atomic_percent": {"La": 27.27, "O": 62.12, "Si": 10.61}, "method": "One cell of this glass, which learned potentials quenched from the melt and DFT then relaxed. One cell's values scatter about the glass's. Springs kept the hot anions from pairing. So fast a quench leaves more disorder than a real glass has, and the composition may really crystallise or unmix. VASP then calculated the cells in r²SCAN+rVV10 at one k-point, without spin. A cell counts as relaxed if no force is over 0.15 eV/Å. A learned potential proposes how the ions follow a strain or a field, and directions in which it slides are pinned. That can leave one cell's modulus a fifth too high. The moduli are Voigt's averages, an upper bound. Neighbours are counted within 1.32 times the cation's usual distance to its three nearest anions, and their means are over the cations. The mean bond length averages each kind of bond's median. The formation energy is from the elements' crystals and molecules, whose runs had their own cutoff and k-meshes, with no correction. The electrons' responses are plain r²SCAN's. The spectrum is of independent electrons on a finer mesh, with the empty bands raised by HSE06's shift. Tauc's line is fitted where α is 30,000 to 200,000 per cm, and no gap is given where it ends well below the cells' lowest transitions. The index is at 633 nm, from ε∞ in a finite field, with that spectrum's dispersion.", "check_against_measurements": {"summary": "Against measurements on dense films and bulk glasses of oxides and oxynitrides, this method's mean error, and its root-mean-square error in a change, were: density 1% low and 5% (45 cases); Young's modulus 18% low and 21% (29 cases); index 1% high and 3% (34 cases); dielectric constant κ 3% low and 37% (76 cases); Tauc gap 13% low and 23% (31 cases, and 1 with no value). Over amorphous materials of all sorts, they were 1% high and 2% for 50 bond lengths, and 1% high and 13% for 53 coordination numbers. No formation energy or thermal conductivity was compared.", "properties": {"density": {"bar": "met", "least_change_taken_as_resolved": "12%"}, "Young's modulus": {"bar": "missed, with an error in a change of 21% (23% among films), against a bar of 11% and 64% for predicting no change", "least_change_taken_as_resolved": "26%"}, "refractive index": {"bar": "missed, with an error in a change of 4.1% among films, against a bar of 3.5% and 19% for predicting no change", "least_change_taken_as_resolved": "7%"}, "dielectric constant κ": {"bar": "missed, with an error in a change of 37% (45% among films), against a bar of 15% and 90% for predicting no change", "least_change_taken_as_resolved": "57%"}, "Tauc gap": {"bar": "missed, with an error in a change of 23%, against a bar of 9% and 39% for predicting no change", "least_change_taken_as_resolved": "26%"}, "mean bond length": {"bar": "missed, with an error in a change of 2.7% among films, against a bar of 2% and 22% for predicting no change", "least_change_taken_as_resolved": "4%"}, "mean coordination number": {"bar": "missed, with an error in a change of 13% (15% among films), against a bar of 10% and 69% for predicting no change", "least_change_taken_as_resolved": "17%"}}}, "known_limit": "In the comparison with measurements, five of nine films with much La or Zr had a calculated κ of 1.6 to 1.8 times the measured one, though two of LaLuO₃ had a third too little. So a rise in κ that comes from adding either may not be real.", "atoms_in_the_cell": {"La": 28, "O": 64, "Si": 11}, "density_g_per_cm3": 5.538, "youngs_modulus_gpa": 91.784, "mean_coordination": 6.333, "mean_bond_length_angstrom": 2.348, "formation_energy_ev_per_atom": -3.59, "static_dielectric_constant": 18.199, "refractive_index": 1.944, "tauc_gap_ev": 5.62, "bulk_modulus_gpa": 83.712, "shear_modulus_gpa": 34.839, "electronic_dielectric_constant": 3.684, "hse06_gap_between_levels_at_gamma_ev": 5.406, "failures": [], "structure_from_the_learned_potential": {"cubic_cell_side_angstrom": 11.649, "positions_angstrom": {"La": [[11.378, 5.733, 5.127], [2.438, 3.428, 6.977], [10.769, 8.448, 8.495], [9.12, 10.694, 5.908], [5.687, 2.422, 0.726], [4.363, 0.655, 9.438], [6.697, 8.228, 8.278], [2.645, 4.104, 3.201], [4.466, 5.82, 0.469], [0.875, 6.548, 0.324], [10.578, 9.04, 2.36], [0.502, 0.405, 3.77], [3.806, 10.283, 6.249], [1.98, 3.175, 10.718], [1.451, 10.755, 11.523], [7.633, 7.716, 0.069], [6.556, 8.76, 3.371], [8.385, 10.97, 10.016], [9.296, 3.99, 10.932], [3.735, 6.851, 5.379], [3.03, 8.717, 2.291], [0.671, 0.16, 8.133], [6.966, 4.947, 2.945], [2.954, 8.504, 9.322], [5.98, 1.369, 4.366], [8.416, 3.701, 6.73], [6.083, 4.61, 9.267], [8.593, 0.293, 2.22]], "O": [[8.364, 4.037, 8.961], [1.928, 5.175, 5.335], [4.512, 8.403, 7.446], [4.427, 9.0, 4.287], [11.047, 8.95, 6.091], [0.942, 9.164, 3.883], [0.273, 1.147, 10.611], [8.636, 9.75, 1.059], [3.022, 10.735, 8.349], [10.744, 0.845, 5.928], [2.438, 11.117, 2.142], [2.046, 4.886, 8.772], [6.376, 6.659, 4.664], [10.491, 3.581, 5.637], [7.19, 2.18, 2.6], [1.394, 10.794, 5.862], [4.188, 2.896, 5.317], [7.233, 11.017, 3.983], [5.335, 9.515, 1.41], [4.43, 3.599, 10.635], [11.331, 5.895, 7.631], [6.122, 6.844, 1.707], [5.947, 6.765, 10.116], [3.904, 10.304, 10.936], [9.838, 6.281, 0.326], [1.15, 2.245, 5.242], [11.193, 0.064, 1.217], [2.264, 4.775, 0.772], [1.979, 8.294, 6.236], [0.248, 4.152, 3.161], [6.839, 0.977, 9.036], [8.846, 5.739, 5.188], [6.037, 0.132, 0.039], [9.535, 4.46, 2.183], [8.623, 7.037, 2.496], [3.151, 1.227, 0.233], [4.466, 1.195, 2.559], [2.984, 7.572, 11.592], [7.322, 10.553, 7.667], [4.91, 4.16, 2.183], [0.18, 2.512, 7.634], [7.124, 4.297, 11.644], [6.564, 3.824, 5.066], [10.11, 10.783, 8.329], [5.949, 3.093, 7.421], [3.148, 6.568, 3.042], [11.175, 6.632, 2.591], [9.324, 1.326, 11.447], [0.829, 9.775, 9.53], [8.755, 8.521, 9.619], [11.58, 4.764, 10.197], [4.523, 5.072, 6.704], [6.385, 9.537, 10.531], [10.252, 1.958, 3.096], [0.877, 7.094, 9.574], [11.173, 2.84, 0.849], [5.255, 0.378, 6.946], [7.248, 6.101, 7.2], [0.757, 8.88, 1.017], [10.082, 10.79, 3.722], [2.583, 1.837, 8.805], [7.972, 8.301, 5.884], [1.908, 1.945, 2.446], [7.746, 1.171, 6.382]], "Si": [[6.79, 0.463, 7.494], [3.043, 0.957, 1.854], [0.591, 5.59, 8.936], [5.307, 3.791, 6.114], [10.899, 1.302, 0.207], [7.649, 6.703, 5.722], [0.888, 9.255, 5.506], [5.402, 10.273, 11.635], [11.394, 2.32, 6.083], [10.771, 3.306, 2.437], [9.801, 6.096, 1.944]]}}, "structure_relaxed_by_dft": {"cubic_cell_side_angstrom": 11.612, "positions_angstrom": {"La": [[11.346, 5.761, 5.107], [2.435, 3.438, 6.957], [10.738, 8.417, 8.478], [9.086, 10.656, 5.895], [5.678, 2.41, 0.734], [4.35, 0.683, 9.414], [6.679, 8.198, 8.25], [2.644, 4.082, 3.209], [4.459, 5.793, 0.479], [0.876, 6.513, 0.339], [10.547, 9.017, 2.325], [0.492, 0.396, 3.755], [3.772, 10.251, 6.238], [1.953, 3.153, 10.686], [1.456, 10.723, 11.477], [7.602, 7.695, 0.067], [6.548, 8.738, 3.38], [8.346, 10.95, 9.975], [9.271, 3.976, 10.915], [3.734, 6.832, 5.372], [3.03, 8.684, 2.283], [0.652, 0.177, 8.098], [6.961, 4.927, 2.931], [2.955, 8.458, 9.295], [5.97, 1.372, 4.359], [8.418, 3.69, 6.71], [6.062, 4.578, 9.236], [8.565, 0.291, 2.203]], "O": [[8.334, 4.001, 8.944], [1.934, 5.174, 5.328], [4.493, 8.372, 7.432], [4.404, 8.978, 4.28], [10.996, 8.87, 6.058], [0.949, 9.099, 3.862], [0.274, 1.133, 10.568], [8.585, 9.73, 1.044], [3.013, 10.715, 8.337], [10.706, 0.849, 5.912], [2.421, 11.071, 2.156], [2.045, 4.879, 8.751], [6.344, 6.633, 4.66], [10.469, 3.587, 5.591], [7.176, 2.186, 2.586], [1.366, 10.75, 5.837], [4.173, 2.917, 5.28], [7.204, 10.981, 3.976], [5.344, 9.481, 1.406], [4.427, 3.516, 10.575], [11.283, 5.872, 7.604], [6.098, 6.826, 1.712], [5.899, 6.75, 10.065], [3.886, 10.271, 10.918], [9.819, 6.283, 0.322], [1.169, 2.231, 5.23], [11.15, 0.047, 1.22], [2.263, 4.742, 0.76], [1.968, 8.25, 6.24], [0.259, 4.161, 3.146], [6.795, 0.982, 9.003], [8.832, 5.73, 5.141], [6.043, 0.137, 0.037], [9.506, 4.451, 2.171], [8.593, 7.034, 2.491], [3.139, 1.206, 0.226], [4.446, 1.194, 2.57], [2.982, 7.537, 11.553], [7.276, 10.526, 7.625], [4.901, 4.14, 2.196], [0.158, 2.533, 7.618], [7.1, 4.318, 0.016], [6.564, 3.824, 5.063], [10.07, 10.75, 8.311], [5.922, 3.056, 7.408], [3.155, 6.536, 3.026], [11.15, 6.626, 2.597], [9.284, 1.319, 11.411], [0.823, 9.744, 9.498], [8.725, 8.48, 9.596], [11.533, 4.733, 10.175], [4.524, 5.065, 6.719], [6.36, 9.513, 10.474], [10.228, 1.948, 3.09], [0.867, 7.07, 9.56], [11.147, 2.827, 0.844], [5.229, 0.397, 6.868], [7.248, 6.073, 7.181], [0.757, 8.845, 0.992], [10.047, 10.741, 3.71], [2.567, 1.846, 8.762], [7.946, 8.288, 5.856], [1.882, 1.941, 2.427], [7.743, 1.187, 6.36]], "Si": [[6.756, 0.482, 7.453], [3.025, 0.948, 1.853], [0.576, 5.567, 8.914], [5.3, 3.785, 6.104], [10.862, 1.289, 0.207], [7.634, 6.683, 5.702], [0.878, 9.199, 5.487], [5.393, 10.246, 11.596], [11.363, 2.325, 6.057], [10.748, 3.301, 2.434], [9.775, 6.09, 1.943]]}}, "run_times": ["melt and quench on the learned potential PET-MAD-S 1.6 (with VASP's single points, to correct its pressure), 6 runs (100 to 103 atoms): 6,349 to 14,129 s each on 4 vCPUs (AMD EPYC).", "r²SCAN+rVV10 relaxation in VASP, 6 runs (100 to 103 atoms): 505 to 1,500 s each on 16 vCPUs (AMD EPYC, Intel Xeon).", "r²SCAN response to a field in VASP, 4 runs (103 atoms): 2,333 to 4,733 s each on 16 vCPUs (AMD EPYC, Intel Xeon).", "r²SCAN+rVV10 force constants in VASP, 4 runs (103 atoms): 1,348 to 2,508 s each on 16 vCPUs (AMD EPYC, Intel Xeon).", "r²SCAN+rVV10 elastic constants in VASP, 6 runs (100 to 103 atoms): 2,113 to 3,126 s each on 16 vCPUs (AMD EPYC, Intel Xeon).", "HSE06 levels in VASP, 4 runs (103 atoms): 415 to 535 s each on 16 vCPUs (AMD EPYC, Intel Xeon).", "r²SCAN optical spectrum in VASP, 4 runs (103 atoms): 1,328 to 1,930 s each on 16 vCPUs (AMD EPYC)."]}